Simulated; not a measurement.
{"formula": "Cs3TlU2Se6", "space_group": "C2/m", "property": "effective masses", "method": {"name": "r²SCAN+rVV10 without spin–orbit coupling or phonons, as the bare bands' conductivity masses, averaged over each edge's carriers at 300 K", "program": "The DFT code and BoltzTraP2 26.3.1"}, "notes": ["A carrier's mass is the harmonic mean over directions.", "The distance to the next band is the least at one k-point, among the states within 0.1 eV of the edge.", "The moments are held in their order, which a real crystal may have lost at 300 K. Another order, even of nearly the same energy, can halve or double a heavy mass.", "Values are capped at 50 mₑ. A heavier mass is only rough, and the interpolation's noise can make it far too light.", "In reality an actinide's 5f bands are much changed by spin–orbit coupling and by correlation, which are left out, so the figures for any edge that is made of them are only a rough guide.", "The remaining notes are on the crystal's structure and ground state.", "A partly filled 5f shell has several states in r²SCAN, and a calculation can end in one that is up to 0.1 eV per atom above the lowest, with another gap and another ranking of the magnetic orders.", "The ground state's moments on uranium are the spins alone, without the orbital moments that spin–orbit coupling brings. The real moments on uranium, and their order, may be quite different, or they may vanish.", "r²SCAN puts the filled 5f levels of uranium too high and the empty ones too low, so the real gap may be much wider than r²SCAN's.", "With spin–orbit coupling a gap in r²SCAN+rVV10 is usually too narrow, so it needn't be nearer the real one than the gap without.", "r²SCAN+rVV10 can choose the wrong magnetic order, or give one to a crystal that really has none."], "caution": "Some of these results are doubtful; see the notes after them.", "values": {"electron_mass_mₑ": 40, "electron_masses_by_direction_mₑ": {"along b": 14, "along c": "over 50", "normal to the bc plane": "over 50"}, "electron_density_of_states_mass_mₑ": 9.1, "effective_density_of_conduction_states_at_300_K_per_cm3": 6.9e+20, "distance_to_the_next_conduction_band_of_its_spin_eV": 0.05, "hole_mass_mₑ": 3.1, "hole_masses_by_direction_mₑ": {"along b": 1.1, "along c": 45, "normal to the bc plane": "over 50"}, "hole_density_of_states_mass_mₑ": 3.5, "effective_density_of_valence_states_at_300_K_per_cm3": 1.6e+20, "distance_to_the_next_valence_band_of_its_spin_eV": 0.23}, "structure": {"cell": {"a": 20.536, "b": 4.353, "c": 9.756, "beta": 107.51}, "sites": [["Cs", "2a", 0, 0, 0], ["Cs", "4i", 0.3503, 0, 0.6637], ["Tl", "2c", 0, 0, 0.5], ["U", "4i", 0.3287, 0, 0.1658], ["Se", "4i", 0.1731, 0, 0.6442], ["Se", "4i", 0.1814, 0, 0.0476], ["Se", "4i", 0.4656, 0, 0.2455]], "relaxed_in": "r²SCAN+rVV10", "starting_structure": "a calculated one from the Alexandria database"}, "ground_state": {"method": "r²SCAN+rVV10", "program": "dft", "energy_above_hull_meV_per_atom": 0, "magnetic_order": "antiferromagnetic"}, "notes_on_the_results": {"notes": ["Electrons: 14.0 mₑ along b, 250 along c and over 3400 normal to the bc plane, with a harmonic mean of 39.6. Their density-of-states mass, with all bands and valleys, is 9.12 mₑ. At the edge's own wavevector, the next band of its spin lies 0.41 eV higher. Among the states within 0.1 eV of the edge, that vertical distance falls to about 0.05 eV.", "Holes: 1.05 mₑ along b, 44.7 along c and over 100000 normal to the bc plane, with a harmonic mean of 3.08. Their density-of-states mass, with all bands and valleys, is 3.48 mₑ. At the edge's own wavevector, the next band of its spin lies 0.28 eV lower. Among the states within 0.1 eV of the edge, that vertical distance falls to about 0.23 eV.", "The gap of these bands, 0.43 eV, is well under HSE06's, 1.71, so their edges may be other states than the real ones, or have other shapes.", "The magnetic cell is twice as large as the crystal's primitive cell. That folds the bands, so the next band can be the same one, brought from another wavevector.", "The remaining notes are on the crystal's structure and ground state.", "The ground state's band edges weren't searched for again with spin–orbit coupling, so its gap with that may be too wide."], "on_the_method": {"known_error": "We have no test on magnets or on bands as narrow as its electrons' and holes', whose masses depend strongly on the functional, and whose real carriers often hop as small polarons."}}, "run_times": {"this_property": ["r²SCAN+rVV10 single point with band energies, 6 runs (24 atoms, 56 k-points, spin-polarised): from 1.8 min (bands at 1 k-point) to 9.2 min (bands at 320 k-points) on 16 vCPUs (Intel Xeon), summing to 27 min.", "BoltzTraP2, band interpolation and Boltzmann transport (24 atoms, 16 bands, 172 irreducible k-points): 5 s on 4 vCPUs (Intel Xeon).", "Together these used 7.3 vCPU-hours."]}}